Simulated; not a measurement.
{"formula": "TlBS2", "space_group": "R-3m", "property": "elastic stiffness", "method": {"name": "r²SCAN, from the stresses under strains of about 1% with the atoms relaxed, at 0 K", "program": "dft", "known_error": "In our tests of r²SCAN on semiconductors and insulators without moments, the bulk modulus was typically 6% from the measured one (167 crystals), and the shear modulus 4%, mostly too high (57)."}, "notes": ["The constants are the independent ones, in Voigt's notation, with x along a and y in the plane of a and b.", "The first three moduli are a polycrystal's, as Hill's means of Reuss's and Voigt's bounds, and they give the sound speeds and the Debye temperature. The hydrostatic bulk modulus is a single crystal's, in the limit of zero pressure. The minimum conductivity is Cahill's estimate of what vibrations alone would carry in the same solid fully disordered, at high temperature, and isn't the crystal's.", "An elastically stable crystal can still have unstable vibrations.", "The values leave out spin–orbit coupling.", "The remaining notes are on the crystal's structure and ground state.", "The gap in r²SCAN is typically 20 to 30% too narrow, by our tests."], "caution": "Some of these results are doubtful; see the notes after them.", "structure": {"cell": {"a": 10.01, "c": 17.75}, "sites": [["Tl", "18h", 0.1338, 0.8662, 0.0919], ["B", "18h", 0.1022, 0.8978, 0.2959], ["S", "18h", 0.1062, 0.8938, 0.7375], ["S", "18h", 0.1256, 0.8744, 0.4056]], "relaxed_in": "r²SCAN", "starting_structure": "a measured one from the Crystallography Open Database"}, "values": {"bulk_modulus_GPa": 22.0, "shear_modulus_GPa": 11.7, "young_modulus_GPa": 29.7, "poisson_ratio": 0.27, "elastically_stable": true, "elastic_constants_GPa": {"C11": 57.1, "C12": 12.1, "C13": 6.8, "C33": 37.4, "C44": 4.8, "C14": -2.4}, "density_g_per_cm3": 5.42, "hydrostatic_bulk_modulus_GPa": 21.4, "bulk_modulus_bounds_GPa": [21.4, 22.6], "shear_modulus_bounds_GPa": [8.5, 14.8], "universal_anisotropy_index": 3.7, "bulk_over_shear_modulus": 1.88, "young_moduli_along_x_y_z_GPa": [52.0, 52.0, 36.1], "linear_compressibilities_along_x_y_z_per_TPa": [12.3, 12.3, 22.3], "longitudinal_sound_speed_km_per_s": 2.63, "transverse_sound_speed_km_per_s": 1.47, "mean_sound_speed_km_per_s": 1.63, "debye_temperature_K": 175, "minimum_lattice_thermal_conductivity_W_per_m_K": 0.4}, "ground_state": {"method": "r²SCAN", "program": "dft", "energy_above_hull_meV_per_atom": 0, "magnetic_order": "none"}, "notes_on_the_results": {"notes": ["The crystal is so anisotropic that its polycrystal's shear modulus, and what follows from that, is only a rough guide."]}, "run_times": {"this_property": ["r²SCAN relaxation in a fixed cell for the elastic constants, 5 runs (24 atoms, 50 k-points): from 9 s (1 step) to 26 s (5 steps) on 16 vCPUs (AMD EPYC), summing to 1.7 min."]}}